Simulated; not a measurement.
{"material": "amorphous Sb₁₉Ge₈S₅₅Te₁₈", "nominal_atomic_percent": {"Ge": 8.0, "S": 55.0, "Sb": 19.0, "Te": 18.0}, "how_its_cells_were_made": "A learned potential (a NEP) cooled 6 melts of about 100 atoms (starting temperature 1200 K) at 0.7 K/ps, under 0.3 GPa, and another, PET-MAD, annealed them. VASP, in r²SCAN+rVV10 without spin, then relaxed each glass's atoms and volume at 0 K. The melts were cooled under a load, which was chosen to bring six trial glasses near their measured densities. So fast a quench leaves more disorder than a real glass has, and the composition may really crystallise or unmix.", "cell": "Number 5 of 6. One cell's values scatter about the glass's.", "atoms_in_the_cell": {"Ge": 8, "S": 54, "Sb": 18, "Te": 18}, "structure": {"method": "A learned potential's quench, last relaxed in r²SCAN+rVV10 by our DFT code.", "cubic_cell_side_angstrom": 14.159, "positions_angstrom": {"Ge": [[11.54, 7.42, 11.38], [3.51, 0.92, 12.77], [4.86, 2.38, 4.52], [13.61, 7.91, 4.27], [2.21, 7.62, 5.17], [4.04, 4.52, 8.96], [7.89, 6.93, 0.39], [4.87, 7.13, 6.39]], "S": [[5.34, 5.14, 7.23], [6.71, 8.29, 6.3], [8.41, 4.91, 13.84], [13.07, 0.25, 10.55], [3.86, 11.7, 2.77], [12.71, 3.82, 8.97], [1.26, 9.24, 4.05], [0.55, 6.16, 5.22], [1.9, 8.28, 11.9], [2.95, 0.1, 0.59], [3.85, 5.84, 0.11], [12.39, 2.41, 12.82], [5.73, 1.06, 12.54], [0.44, 5.18, 11.68], [4.14, 6.95, 4.27], [8.91, 3.2, 2.94], [6.42, 7.94, 13.17], [0.52, 0.83, 4.71], [5.22, 2.77, 9.6], [4.86, 13.56, 8.17], [3.36, 10.71, 9.47], [2.99, 3.46, 5.15], [2.0, 12.2, 6.21], [12.67, 7.56, 2.32], [7.96, 13.01, 13.08], [3.99, 6.06, 10.53], [5.19, 3.33, 2.55], [6.75, 0.11, 2.21], [8.1, 14.07, 8.95], [8.97, 2.35, 11.59], [11.31, 5.2, 11.53], [13.15, 11.58, 4.03], [9.94, 10.15, 3.12], [12.51, 8.4, 13.12], [6.93, 10.63, 1.45], [10.46, 11.54, 10.85], [13.74, 3.64, 2.99], [2.95, 3.06, 12.6], [12.29, 12.84, 7.39], [3.03, 8.12, 7.22], [4.18, 0.28, 4.53], [3.39, 10.74, 13.44], [9.72, 8.72, 7.71], [12.86, 8.11, 9.75], [6.72, 6.86, 2.26], [9.34, 7.87, 11.27], [8.6, 5.47, 8.39], [9.94, 1.19, 0.89], [7.17, 10.72, 9.17], [12.17, 8.56, 5.76], [2.63, 13.94, 11.06], [1.95, 4.04, 8.37], [6.75, 2.32, 5.76], [9.78, 8.04, 0.6]], "Sb": [[1.74, 2.37, 3.2], [10.29, 7.74, 3.0], [7.53, 8.24, 8.7], [0.57, 3.13, 10.34], [8.88, 5.34, 11.38], [4.74, 12.44, 0.56], [10.5, 0.71, 12.69], [2.42, 0.49, 6.31], [4.63, 12.57, 10.43], [14.03, 9.59, 11.61], [8.78, 13.15, 1.3], [1.54, 6.7, 10.09], [5.32, 3.47, 11.96], [9.26, 11.87, 8.65], [7.14, 2.39, 1.33], [4.11, 11.41, 7.22], [4.87, 7.94, 0.94], [11.02, 10.87, 5.18]], "Te": [[9.77, 1.62, 9.34], [10.59, 6.37, 7.66], [13.99, 12.92, 12.58], [11.25, 0.95, 6.48], [13.4, 2.8, 6.89], [7.87, 4.24, 4.81], [5.88, 10.57, 3.52], [0.11, 1.34, 13.93], [10.82, 3.84, 5.69], [1.13, 10.84, 0.2], [12.56, 13.31, 2.52], [11.89, 11.87, 0.25], [8.81, 10.84, 12.42], [7.27, 12.16, 5.48], [9.49, 13.51, 4.49], [14.05, 4.39, 0.7], [2.22, 5.47, 1.84], [0.01, 13.25, 8.76]]}}, "density": {"method": "The volume that VASP's r²SCAN+rVV10 gave after the learned potential's quench.", "known_error": "It was about 4% under the measured density in 32 chalcogenide glasses and films.", "g_per_cm3": 3.98}, "thermal_conductivity": {"method": "Calculated by the harmonic theory of Allen and Feldman, in r²SCAN+rVV10 without spin, by our plane-wave PAW DFT code. That relaxed the cell's atoms again at its volume, to 0.003 eV/Å, and found its force constants by perturbation theory, at 300 eV and Γ. They were interpolated to 4×4×4 wavevectors. The long-ranged forces of the Born charges are left out in this cell, where the filled and empty levels at that k-point, which may be a defect's, lie within 0.5 eV, and the levels there are smeared by 0.05 eV. A mode's diffusivity sums its couplings to the others by the heat flux, and we gave that sum's delta function a Gaussian's standard deviation of 0.45 meV, which is four spacings of the lower half of the modes. The modes have Bose–Einstein statistics, and the structure is frozen at every temperature. Anharmonicity, the long free paths of sound waves, any electrons' heat and a film's interfaces are left out.", "known_error": "It usually reads low, and it failed its check on changes. For about 35 chalcogenide glasses and films at room temperature, it gave a median of about 0.75 of the measured value, and 0.6 to 1.15 for eight in ten. Most bulk selenides read about 0.7, as did Ge₂Sb₂Te₅, the best-measured film, while one laboratory's films and two Te-rich glasses mostly read high. It followed the changes among bulk Ge–Ga–Se glasses, but among like tellurides it did worse than assuming none. Other temperatures are unchecked, and many such glasses soften or crystallise below 600 K.", "cautions": ["Some of these results are doubtful; see the notes after them."], "at_300_k_w_per_m_k": 0.167, "along_x_y_and_z_at_300_k_w_per_m_k": [0.174, 0.161, 0.167], "by_temperature_w_per_m_k": {"100 K": 0.147, "150 K": 0.158, "200 K": 0.163, "250 K": 0.165, "300 K": 0.167, "400 K": 0.169, "500 K": 0.17, "600 K": 0.17}, "notes_on_the_results": {"cautions": ["In this cell, some interpolated modes away from Γ are imaginary, and are left out."]}}, "run_times": ["r²SCAN+rVV10 relaxation, perturbation theory and Allen–Feldman sums in our DFT code (98 atoms): 572 s on 16 vCPUs (AMD EPYC)."]}